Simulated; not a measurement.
{"formula": "Co(ClO4)2", "space_group": "R-3", "property": "refractive index and optical absorption", "method": {"name": "r²SCAN+rVV10 by independent particles, moved to HSE06's gap, without excitons, local fields, phonons or spin–orbit coupling", "program": "dft", "known_error": "We have no test on magnets, and in our tests on 54 other crystals with direct gaps over 1.2 eV, it missed the refractive index measured below the gap by 3% on average."}, "notes": ["The onsets share the error of HSE06's gap. In our tests on 44 magnetic insulators of 3d metals, HSE06 missed the measured gap, mostly an edge of absorption, by 0.7 eV on average, and was usually too wide.", "Coordinates of k are in the reciprocal axes of the conventional cell.", "The remaining notes are on the crystal's structure and ground state.", "Without a U, the gap in r²SCAN+rVV10 of a compound with moments on an open d shell can be several times too narrow.", "r²SCAN+rVV10 can choose the wrong magnetic order, or give one to a crystal that really has none."], "caution": "Some of these results are doubtful; see the notes after them.", "structure": {"cell": {"a": 4.782, "c": 20.87}, "sites": [["Co", "3a", 0, 0, 0], ["Cl", "6c", 0, 0, 0.2506], ["O", "6c", 0, 0, 0.1832], ["O", "18f", 0.0122, 0.2928, 0.7247]], "relaxed_in": "r²SCAN+rVV10", "starting_structure": "a calculated one from the Materials Project"}, "values": {"refractive_index_at_long_wavelengths": 1.63, "electronic_permittivity": 2.67, "refractive_index_at_589_nm": 1.65, "refractive_index_at_589_nm_by_polarisation": {"across c": 1.64, "along c": 1.65}, "birefringence_at_long_wavelengths": 0.009, "birefringence_at_589_nm": 0.009, "abbe_number": 73, "onset_of_direct_absorption_at_1_per_μm_eV": 5.03, "onset_above_band_gap_eV": 0.13, "onset_of_direct_absorption_at_10_per_μm_eV": 6.69, "direct_absorption_at_589_nm_per_μm": 0, "efficiency_of_an_ideal_solar_cell_0.5_μm_thick_by_direct_absorption_percent": 0.0}, "measured": ["Measured: refractive index 1.5 (at 589 nm)."], "ground_state": {"method": "r²SCAN+rVV10", "program": "dft", "energy_above_hull_meV_per_atom": 195, "magnetic_order": "ferromagnetic", "kind_of_order_is_decided_in_this_method": false}, "notes_on_the_results": {"notes": ["Every transition is moved up by 3.07 eV, which makes the least direct gap 4.99 eV, as in HSE06. The band gap in HSE06 is 4.91 eV, and without phonons nothing is absorbed between the two.", "The transition across r²SCAN+rVV10's least direct gap, at the zone-boundary point k = (0, 0.5, 1), is forbidden or nearly so: its Kane energy 2|p|²/m is under 0.01 eV. No transition at that point up to 3.0 eV higher has a mean Kane energy of 1 eV.", "Some polarisation reaches 1 per μm at 5.02 eV, but from 5.18 to 6.10 eV none does, and only at 6.23 eV do they all. By axis, it is first reached at 5.02 eV across c and 6.23 eV along c. In between, the strongest absorption falls back to 0.00 per μm, at 5.35 eV.", "Up to 12 eV, the mean ε₂, smoothed by 0.1 eV, has 5 peaks, of which the lowest in energy and the most prominent are 0.23 at 6.3 eV, 1.1 at 6.8 eV, 1.3 at 8.0 eV and 3.4 at 10.9 eV.", "The shift exceeds the gap that it corrects, so the strength of the absorption near the edge is uncertain. Where that absorption is strong, the index is uncertain too, even at long wavelengths. In a magnet one shift for all transitions is crude, and those within an ion's own shell, which colour many such crystals, are missing. Local fields would lower the index and the absorption most for light polarised perpendicular to its layers. In our tests on four layered semiconductors, that index less the one within the layers was 0.2 to 0.6 too high, so a large birefringence may be half the real one, and a small one many times too small or of the wrong sign.", "A weaker band lies below the main absorption, and the onset at 1 per μm may be either's.", "The remaining notes are on the crystal's structure and ground state.", "The magnetic order is undecided, since the lowest states are too close to rank with confidence."]}, "run_times": {"this_property": ["HSE06 single point with band energies (11 atoms, 49 k-points, bands at 3 k-points, spin-polarised): 24 s on 16 vCPUs (AMD EPYC).", "r²SCAN+rVV10 single point with independent-particle optics (11 atoms, 338 k-points, 169-point k-mesh for the optics, 78 bands, k·p interpolation between the k-points, spin-polarised): 20 s on 16 vCPUs (AMD EPYC).", "r²SCAN+rVV10 single point with independent-particle optics (11 atoms, 338 k-points, 1 k-point for the optics, 21 empty bands, spin-polarised): 27 s on 16 vCPUs (AMD EPYC).", "Together these used 19 vCPU-minutes."]}}